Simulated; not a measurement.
{"formula": "LaOS", "space_group": "Cmce", "property": "point defect", "of": {"defect": "La vacancy"}, "method": {"name": "HSE06 supercell at one k-point, with the atoms held where r²SCAN left them after a search in PBEsol, and corrected for its size", "program": "VASP 6.6.1, with our DFT code for the band gap and the permittivities, and pydefect 0.10.1 for the correction", "known_error": "This sort of defect wasn't checked systematically, but donors' levels deeper than 0.1 eV were 0.3 eV from measured ones on average, and anion vacancies' 0.5 eV."}, "notes": ["Charges from +3 to −3 were calculated, in a supercell of 72 atoms whose images lie 11.9 Å apart. There, at one mean-value k-point, away from Γ, VASP relaxed 20 defect structures with PBEsol, and then, with r²SCAN, the best at each charge that the defect held. A relaxation stops, often at its first step in the second functional, once it is predicted to gain under 4 meV more in the first or 8 meV in the second, and that gain is counted. One that runs out of steps may have up to 50 meV left. The size correction (after Kumagai and Oba) uses a static permittivity of 12.6 to 16.8 by axis.", "The remaining notes are on the crystal's structure and ground state.", "The gap in r²SCAN is typically 20 to 30% too narrow, by our tests."], "caution": "Some of these results are doubtful; see the notes after them.", "structure": {"cell": {"a": 13.271, "b": 5.95, "c": 5.945}, "sites": [["La", "8d", 0.1612, 0, 0], ["O", "8e", 0.25, 0.2442, 0.25], ["S", "8f", 0, 0.1247, 0.625]], "relaxed_in": "r²SCAN", "starting_structure": "a measured one from the Crystallography Open Database"}, "values": {"host_band_gap_eV": 2.5, "stable_charges": null, "transition_levels": [{"charges": "0/-1", "above_valence_band_eV": null, "below_conduction_band_eV": null}, {"charges": "-1/-3", "above_valence_band_eV": null, "below_conduction_band_eV": null}]}, "ground_state": {"method": "r²SCAN", "program": "our DFT code", "energy_above_hull_meV_per_atom": 0, "magnetic_order": "none"}, "notes_on_the_results": {"notes": ["VASP then ran HSE06 on three of the defect's structures and on the perfect cell, with the atoms held. Those are the states that were stable in r²SCAN or might become so, and the hybrid hasn't tested any other charge. The valence-band top is the perfect cell's highest level, moved by r²SCAN's step from its k-point to the true top, and the gap of 2.5 eV is HSE06's by our DFT code.", "As the Fermi level rises through the gap, the defect's charge seems to go from 0 to −1, then −3. (0/−1) isn't settled: at a charge of 0, not every starting structure settled in the search for a distortion that traps its hole. (−1/−3) isn't settled: at a charge of −2, its hole might trap itself in so polar a crystal, and no distortion that would trap it was calculated. The charge of −1 may not be stable at all, since the state at a charge of −2 may lie lower. It isn't known whether the defect can turn positive.", "Counting from the valence-band top, the study from r²SCAN's energies, in the same gap, has (0/−2) not settled; (−2/−3) not settled. Not all of that study's levels are settled.", "At a charge of −1, its 4 nearest O (at first 2.39 to 2.43 Å away) move about 0.35 Å outwards. At a charge of −3, its 4 nearest O (at first 2.39 to 2.43 Å away) move about 0.3 Å outwards.", "In HSE06 some of the charge is in a band at a charge of 0, so that state is left out.", "At a charge of −1 a carrier has a wide orbital, which in so small a cell gains up to 0.09 eV too much by exchange with itself, so it may be bound that much less.", "Much of the conduction-band bottom lies on La, whose 4f levels r²SCAN misplaces, so the defect's levels are less sure than usual.", "These further numbers aren't settled. A state at a charge of 0 isn't counted, since some of the charge is in a band. If it is counted, then by HSE06's own states, at 0, −1 and −3, (0/−1) lies 0.09 eV above the valence-band top, and (−1/−3) lies 0.33 eV above the valence-band top. The energy of so spread a hole depends on the cell. At its one k-point, the perfect crystal's highest filled level lies 0.25 eV below the valence-band top, and the hole gains up to 0.09 eV by exchange with itself.", "The study in r²SCAN has these doubts, which the hybrid hasn't tested. Two or more of the vacancy's holes can bond the anions around it in many ways, and the search began from few of those. In our tests on cations' vacancies a wider one lowered some states by over 1 eV, and changed the stable charges of 25 of 38, mostly by adding a positive one low in the gap. So at the charges that hold that many holes the energy may be too high, and a stable charge or a level may be missing or wrong.", "HSE06 often makes so wide a gap too narrow, by a few tenths of an eV or, in the widest, by over 2 eV, so levels may lie further from one edge or both than is given, and one just inside the true gap may be missed."]}, "run_times": {"this_property": ["Our DFT code, r²SCAN single point (12 atoms, 36 k-points): 7 s on 4 vCPUs (AMD EPYC).", "Our DFT code, HSE06 single point with band energies (12 atoms, 36 k-points, bands at 2 k-points): 71 s on 16 vCPUs (AMD EPYC).", "Our DFT code, r²SCAN single point with band energies (12 atoms, 90 k-points, bands at 4 k-points): 12 s on 4 vCPUs (AMD EPYC).", "Our DFT code, r²SCAN DFPT Γ-point phonons, permittivity and Born charges with their ground state (12 atoms, 64 k-points, further k-points of its own for the field's response): 41 s on 16 vCPUs (AMD EPYC).", "pydefect, finite-size charge corrections, 23 runs: 1 to 3 s each on 4 vCPUs, summing to 51 s.", "Its runs, timed or not, include those on the perfect crystal, and the semilocal search for the defect's structures."]}}